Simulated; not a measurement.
{"material": "amorphous SiO₂/largely crystalline HfO₂ with an oxide layer of 50% Nb and 50% Tl", "family": "dipole layers between amorphous silica and largely crystalline hafnia", "design": {"dopant": "Nb", "codopant": "Tl", "share": 50}, "added_cations_1e14_per_cm2": {"Nb": 3.63, "Tl": 3.63}, "method": "Learned potentials made this structure. NEP89 quenched the two films, and PET-MAD relaxed them, and then, with every mass set to 25 u, melted the middle of the stack at 5000 K, held it at 3200 K for 4.5 ps, cooled it to 1400 K in 9 ps and then to 100 K, and relaxed it. r²SCAN at 500 eV (PAW, Γ point, dipole correction) then relaxed it for up to 12 steps, towards 0.12 eV/Å. Atoms tagged 0 stayed where the potentials put them, and those tagged 2 moved as one body. The undoped stacks' and crystalline oxides' values were calculated beforehand in the DFT code, with the same PAW files. A threshold shift is the vacuum step of a blank, which is the same stack with a layer of HfO₂, less this stack's.", "check_against_measurements": "This method missed its check: for six elements, differences between mean shifts were 0.32 V off, where 0.25 was allowed and predicting no change gives 0.44. That supports a large change's direction, and not its size. The other quantities are unchecked. No measured shift was compared for Nb. No measured shift was compared for Tl.", "limits": "There is no silicon channel, gate metal or fixed charge, and the layer was put at the interface by hand. The potentials have no explicit long-range electrostatics. PET-MAD's energies favour large dipoles more than r²SCAN's do, so it probably exaggerates differences between layers. The slab's free faces can set its gap. The melt's height is fixed by an assumed volume for each oxide, which the added thickness mostly repeats.", "note": "This is one small glass. Its step scatters from glass to glass by 0.6 to 1.2 V, depending on the layer, so only the mean of many is a prediction. A state's shares are as the DFT code divides it among the atoms, and another division would give other shares.", "zero_of_the_shifts": "The blank only adds HfO₂ to HfO₂, which should shift nothing, yet its vacuum step lies 0.26 ± 0.05 V from that of the stack with no layer, for an unknown cause. So the zero of these shifts is unsure by about that much, and those from the blank were mostly more negative than the measured ones.", "threshold_shift_of_all_cells_V": {"mean": -0.577, "standard_error": 0.077, "cells": 125, "mean_from_the_stack_with_no_layer": -0.313}, "r2SCAN": {"vacuum_step_hafnia_less_silica_eV": -1.577, "slab_gap_eV": 2.036, "highest_filled_state_shares": {"O": 0.64, "Si": 0.04, "Hf": 0.0, "Nb": 0.02, "Tl": 0.31}, "lowest_empty_state_shares": {"O": 0.3, "Si": 0.01, "Hf": 0.01, "Nb": 0.67, "Tl": 0.01}, "threshold_shift_V": -0.264, "largest_force_left_eV_per_angstrom": 0.107, "dopants": {"Nb": {"effective_coordination_number": 4.32, "oxygen_bond_angstrom": 1.899, "share_of_its_oxygens_on_Si": 0.35, "share_of_its_oxygens_on_Hf": 0.47}, "Tl": {"effective_coordination_number": 4.31, "oxygen_bond_angstrom": 2.677, "share_of_its_oxygens_on_Si": 0.37, "share_of_its_oxygens_on_Hf": 0.58}}, "Si_O_Si_bridges": 42, "oxygens_on_one_Si": 12, "O_O_bonds": 0}, "structure_from_the_learned_potentials": {"cell_angstrom": [10.5, 10.5, 30.0], "elements": "O Si O Si O O Si Si O Si O Si O O O O Si O O O O Si Si O O O Si O O O O O Si O O O O Si O O O O Si O O Si Si Si O O O Si O O Si O O O O O O Si Si O O O O O Si Si Si Si O Hf O O Hf O O O Hf Hf O O O Hf O Hf O Hf O O Hf O O O O Hf O O O O O Hf Hf O O Hf Hf O O Hf Hf O Hf O O Hf O O O O O O O O Hf O Hf O Hf O O O O O O Hf O O O Hf Hf Hf O Nb Tl O Nb O O O Tl Nb O Tl O Tl O Nb O O O O", "tags": "00111000011111000101011110011001010101110110101111110011011000000000001111222222211212111121222212111111212122222222212111122221112212121111211111111111111111111111", "positions_angstrom": [[10.264, 2.8, 5.635], [2.263, 7.018, 7.18], [5.408, 5.622, 12.71], [5.066, 9.824, 17.317], [3.891, 6.75, 10.941], [3.798, 2.827, 8.424], [10.419, 5.594, 7.675], [8.931, 3.667, 6.144], [3.517, 6.931, 6.176], [8.012, 6.222, 15.271], [5.494, 1.86, 10.11], [4.171, 2.799, 9.972], [8.226, 4.304, 11.936], [6.804, 10.294, 10.971], [2.628, 7.058, 8.76], [5.298, 7.05, 8.0], [6.586, 6.3, 8.593], [2.118, 3.766, 12.855], [7.691, 7.498, 8.658], [8.864, 6.685, 10.962], [1.378, 5.684, 6.996], [0.979, 4.491, 11.947], [7.353, 0.335, 12.43], [8.832, 2.466, 9.959], [3.047, 1.401, 15.44], [4.754, 1.205, 6.483], [3.985, 2.627, 6.82], [8.146, 9.826, 13.344], [9.213, 3.406, 16.939], [5.816, 10.239, 8.454], [1.142, 0.468, 6.265], [6.339, 4.38, 18.692], [9.658, 3.0, 8.705], [7.705, 7.552, 16.15], [2.437, 2.69, 6.272], [2.87, 2.071, 10.62], [10.167, 6.987, 8.452], [8.854, 5.76, 12.31], [4.388, 4.211, 10.633], [3.054, 0.975, 12.916], [7.506, 3.908, 5.358], [1.478, 7.999, 10.762], [5.566, 0.236, 10.02], [3.308, 9.922, 7.575], [0.047, 3.186, 11.608], [5.055, 7.336, 6.413], [0.762, 9.331, 10.14], [9.062, 7.527, 9.572], [6.285, 5.841, 10.104], [8.249, 1.715, 12.322], [9.663, 8.965, 10.097], [5.071, 5.595, 11.181], [1.452, 8.335, 6.672], [1.031, 9.946, 8.672], [2.415, 6.749, 10.315], [4.099, 10.256, 10.671], [5.306, 8.948, 6.19], [1.662, 5.36, 10.75], [8.138, 6.41, 13.632], [5.923, 6.235, 5.548], [10.247, 4.506, 8.857], [1.723, 9.815, 7.25], [6.281, 4.722, 6.119], [6.855, 5.044, 7.608], [4.933, 3.802, 6.191], [8.547, 2.899, 7.527], [9.44, 5.187, 6.454], [0.447, 2.175, 8.12], [0.943, 2.064, 6.551], [4.836, 10.209, 7.148], [2.848, 0.62, 11.305], [8.938, 2.909, 11.507], [0.385, 1.284, 13.996], [0.542, 9.325, 18.767], [0.75, 6.365, 24.579], [0.745, 8.807, 24.64], [9.499, 2.419, 24.218], [2.496, 6.414, 22.62], [4.245, 6.364, 24.577], [2.497, 1.167, 22.636], [2.496, 7.66, 24.209], [1.514, 3.916, 19.604], [4.636, 7.763, 20.521], [9.496, 9.139, 22.827], [4.193, 10.404, 20.958], [5.998, 2.419, 24.218], [10.035, 8.61, 17.226], [3.115, 1.924, 17.524], [1.373, 6.121, 16.814], [2.892, 6.754, 20.619], [5.993, 6.418, 22.62], [9.49, 5.666, 15.66], [0.749, 5.002, 23.102], [2.496, 3.885, 22.821], [7.747, 8.807, 24.642], [0.747, 3.564, 24.637], [7.625, 10.43, 20.994], [9.496, 7.663, 24.211], [4.323, 5.241, 21.017], [4.005, 5.786, 16.108], [9.815, 7.986, 19.753], [4.558, 3.252, 16.976], [3.137, 2.564, 19.56], [8.341, 4.048, 18.54], [4.247, 10.254, 23.118], [1.889, 0.418, 18.516], [9.499, 6.415, 22.623], [9.512, 6.212, 20.411], [7.748, 10.255, 23.121], [5.998, 3.89, 22.823], [7.748, 1.122, 24.595], [2.497, 2.417, 24.218], [0.747, 10.254, 23.119], [9.5, 3.885, 22.819], [7.75, 5.001, 23.1], [0.75, 1.12, 24.595], [4.245, 8.805, 24.639], [9.422, 1.069, 20.482], [4.248, 1.119, 24.594], [10.241, 4.794, 18.932], [1.529, 3.307, 17.672], [2.126, 7.999, 19.178], [8.398, 2.593, 19.827], [5.998, 9.143, 22.831], [7.75, 3.564, 24.633], [5.997, 1.171, 22.636], [5.996, 7.661, 24.209], [0.749, 10.243, 20.908], [5.986, 9.367, 20.353], [6.36, 9.322, 18.254], [4.246, 5.001, 23.102], [2.496, 9.14, 22.828], [7.784, 5.184, 20.925], [9.498, 1.166, 22.637], [2.728, 5.506, 19.051], [7.745, 6.367, 24.573], [9.399, 0.012, 18.855], [2.409, 0.896, 20.469], [0.891, 5.456, 21.003], [4.524, 0.602, 18.143], [4.246, 3.562, 24.634], [6.016, 6.089, 20.157], [8.273, 8.111, 18.026], [3.092, 6.93, 17.546], [7.176, 7.786, 20.168], [5.398, 4.905, 16.969], [8.528, 0.932, 15.496], [6.889, 5.096, 15.787], [4.52, 0.221, 14.261], [8.267, 6.182, 18.537], [0.71, 2.295, 20.518], [10.441, 5.519, 12.7], [5.758, 2.367, 20.383], [0.292, 4.608, 16.563], [5.077, 6.402, 18.27], [10.183, 8.719, 13.814], [1.1, 3.656, 15.201], [3.423, 6.503, 13.7], [3.934, 8.702, 17.076], [1.816, 2.259, 14.077], [5.963, 0.833, 13.228], [4.146, 9.107, 13.819], [5.541, 10.432, 15.878], [1.364, 10.46, 11.165]]}, "structure_after_r2SCAN": {"cell_angstrom": [10.5, 10.5, 30.0], "elements": "O Si O Si O O Si Si O Si O Si O O O O Si O O O O Si Si O O O Si O O O O O Si O O O O Si O O O O Si O O Si Si Si O O O Si O O Si O O O O O O Si Si O O O O O Si Si Si Si O Hf O O Hf O O O Hf Hf O O O Hf O Hf O Hf O O Hf O O O O Hf O O O O O Hf Hf O O Hf Hf O O Hf Hf O Hf O O Hf O O O O O O O O Hf O Hf O Hf O O O O O O Hf O O O Hf Hf Hf O Nb Tl O Nb O O O Tl Nb O Tl O Tl O Nb O O O O", "tags": "00111000011111000101011110011001010101110110101111110011011000000000001111222222211212111121222212111111212122222222212111122221112212121111211111111111111111111111", "positions_angstrom": [[10.264, 2.8, 5.635], [2.263, 7.018, 7.18], [5.461, 5.566, 12.702], [5.522, 9.884, 17.272], [3.918, 6.724, 10.951], [3.798, 2.827, 8.424], [10.419, 5.594, 7.675], [8.931, 3.667, 6.144], [3.517, 6.931, 6.176], [8.448, 6.308, 15.271], [5.539, 1.848, 10.1], [4.21, 2.772, 9.962], [8.35, 4.315, 11.985], [6.934, 10.306, 10.904], [2.628, 7.058, 8.76], [5.298, 7.05, 8.0], [6.586, 6.3, 8.593], [2.252, 3.713, 12.754], [7.691, 7.498, 8.658], [8.927, 6.668, 10.941], [1.378, 5.684, 6.996], [1.09, 4.43, 11.87], [7.49, 0.317, 12.368], [8.827, 2.49, 9.964], [3.359, 1.435, 15.406], [4.754, 1.205, 6.483], [3.985, 2.627, 6.82], [8.308, 9.807, 13.262], [9.644, 3.475, 16.903], [5.816, 10.239, 8.454], [1.142, 0.468, 6.265], [6.819, 4.446, 18.647], [9.658, 3.0, 8.705], [8.177, 7.644, 16.142], [2.437, 2.69, 6.272], [2.934, 2.002, 10.61], [10.167, 6.987, 8.452], [9.017, 5.767, 12.294], [4.417, 4.186, 10.625], [3.216, 0.908, 12.906], [7.506, 3.908, 5.358], [1.483, 7.947, 10.757], [5.642, 0.228, 10.015], [3.308, 9.922, 7.575], [0.133, 3.152, 11.541], [5.055, 7.336, 6.413], [0.802, 9.304, 10.136], [9.075, 7.536, 9.564], [6.302, 5.832, 10.101], [8.378, 1.708, 12.334], [9.695, 8.963, 10.105], [5.1, 5.564, 11.18], [1.452, 8.335, 6.672], [1.031, 9.946, 8.672], [2.451, 6.718, 10.306], [4.205, 10.201, 10.686], [5.306, 8.948, 6.19], [1.741, 5.291, 10.657], [8.408, 6.477, 13.632], [5.923, 6.235, 5.548], [10.247, 4.506, 8.857], [1.723, 9.815, 7.25], [6.281, 4.722, 6.119], [6.855, 5.044, 7.608], [4.933, 3.802, 6.191], [8.547, 2.899, 7.527], [9.44, 5.187, 6.454], [0.447, 2.175, 8.12], [0.943, 2.064, 6.551], [4.836, 10.209, 7.148], [2.953, 0.558, 11.308], [9.018, 2.917, 11.506], [0.601, 1.327, 14.017], [1.065, 9.355, 18.71], [1.277, 6.399, 24.513], [1.272, 8.841, 24.575], [10.026, 2.453, 24.152], [3.023, 6.448, 22.554], [4.772, 6.398, 24.511], [3.024, 1.201, 22.57], [3.023, 7.694, 24.143], [2.018, 3.946, 19.543], [5.151, 7.812, 20.486], [10.023, 9.173, 22.761], [4.703, 10.449, 20.899], [6.526, 2.453, 24.152], [10.571, 8.62, 17.183], [3.569, 1.978, 17.453], [1.833, 6.151, 16.794], [3.416, 6.781, 20.563], [6.52, 6.452, 22.554], [9.941, 5.747, 15.6], [1.276, 5.036, 23.036], [3.024, 3.919, 22.755], [8.275, 8.841, 24.576], [1.274, 3.598, 24.571], [8.146, 10.464, 20.939], [10.024, 7.697, 24.145], [4.845, 5.279, 20.945], [4.497, 5.862, 16.052], [10.342, 8.027, 19.722], [5.028, 3.295, 16.914], [3.632, 2.612, 19.508], [8.814, 4.099, 18.528], [4.774, 10.288, 23.052], [2.372, 0.462, 18.454], [10.027, 6.449, 22.558], [10.036, 6.254, 20.348], [8.275, 10.289, 23.055], [6.526, 3.924, 22.757], [8.275, 1.156, 24.529], [3.024, 2.451, 24.153], [1.274, 10.288, 23.053], [10.028, 3.919, 22.753], [8.277, 5.035, 23.034], [1.277, 1.154, 24.529], [4.772, 8.839, 24.573], [9.924, 1.083, 20.417], [4.775, 1.153, 24.528], [10.733, 4.827, 18.871], [1.993, 3.335, 17.628], [2.632, 8.028, 19.143], [8.9, 2.603, 19.764], [6.525, 9.177, 22.765], [8.278, 3.598, 24.567], [6.525, 1.205, 22.57], [6.523, 7.695, 24.143], [1.266, 10.273, 20.847], [6.486, 9.427, 20.288], [6.839, 9.402, 18.182], [4.774, 5.035, 23.036], [3.023, 9.174, 22.762], [8.306, 5.222, 20.85], [10.025, 1.2, 22.572], [3.228, 5.539, 18.989], [8.272, 6.401, 24.507], [9.863, -0.014, 18.808], [2.919, 0.936, 20.4], [1.417, 5.485, 20.942], [4.986, 0.665, 18.101], [4.773, 3.596, 24.569], [6.526, 6.153, 20.093], [8.798, 8.195, 18.008], [3.564, 6.966, 17.491], [7.683, 7.858, 20.093], [5.862, 4.952, 16.93], [8.696, 0.914, 15.388], [7.361, 5.16, 15.783], [4.722, 0.188, 14.266], [8.783, 6.252, 18.503], [1.208, 2.323, 20.455], [10.604, 5.492, 12.634], [6.246, 2.416, 20.297], [0.708, 4.671, 16.544], [5.543, 6.453, 18.23], [10.45, 8.838, 13.67], [1.506, 3.695, 15.188], [3.536, 6.48, 13.731], [4.389, 8.755, 17.067], [2.062, 2.26, 14.045], [6.095, 0.791, 13.148], [4.321, 9.06, 13.92], [5.904, 10.478, 15.798], [1.466, 10.395, 11.172]]}, "run_times": ["melt and quench of 2 cells with the learned potential PET-MAD, 64 runs (164 atoms): 2,164 to 11,485 s each on 4 vCPUs (AMD EPYC, Intel Xeon).", "r²SCAN relaxation, 126 runs (164 atoms): 118 to 1,470 s each on 16 vCPUs (AMD EPYC, Intel Xeon).", "HSE06 single point, 4 runs (164 atoms): 446 to 1,003 s each on 16 vCPUs (AMD EPYC, Intel Xeon)."]}